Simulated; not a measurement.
{"formula": "Ni2Fe3W(PO4)6", "space_group": "R3", "property": "refractive index and optical absorption", "method": {"name": "r²SCAN+U by independent particles, moved to HSE06's gap, without excitons, local fields, phonons or spin–orbit coupling", "program": "dft", "known_error": "We have no test on magnets, and in our tests on 54 other crystals with direct gaps over 1.2 eV, it missed the refractive index measured below the gap by 3% on average."}, "notes": ["In a magnet one shift for all transitions is crude, and those within an ion's own shell, which colour many such crystals, are missing. If p, d or f levels of W form a band edge, spin–orbit coupling mixes them, which can brighten a weak or forbidden transition, though not one that parity forbids, and can shrink the spread between polarisations.", "Spin–orbit coupling, which is left out, may change the gap and this spectrum.", "The onsets share the error of HSE06's gap. In our tests on 44 magnetic insulators of 3d metals, HSE06 missed the measured gap, mostly an edge of absorption, by 0.7 eV on average, and was usually too wide.", "Coordinates of k are in the reciprocal axes of the conventional cell.", "The remaining notes are on the crystal's structure and ground state.", "The gap in r²SCAN+U may be too narrow, but a U on Mo or W can also open a gap in a crystal that is really a metal.", "The magnetic orders were compared without spin–orbit coupling, which is strong on W, and can change which is lowest.", "r²SCAN+U can choose the wrong magnetic order, or give one to a crystal that really has none."], "caution": "Some of these results are doubtful; see the notes after them.", "structure": {"cell": {"a": 8.59, "c": 20.411}, "sites": [["Ni", "3a", 0, 0, -0.0018], ["Ni", "3a", 0, 0, 0.4956], ["Fe", "3a", 0, 0, 0.1394], ["Fe", "3a", 0, 0, 0.3513], ["Fe", "3a", 0, 0, 0.6385], ["W", "3a", 0, 0, 0.8516], ["P", "9b", 0.0048, 0.2959, 0.2443], ["P", "9b", 0.0345, 0.668, 0.4098], ["O", "9b", 0.001, 0.1987, 0.3064], ["O", "9b", 0.0104, 0.8104, 0.8062], ["O", "9b", 0.0121, 0.1793, 0.9176], ["O", "9b", 0.0177, 0.8349, 0.4221], ["O", "9b", 0.1415, 0.4648, 0.8496], ["O", "9b", 0.1442, 0.6793, 0.3508], ["O", "9b", 0.1673, 0.6824, 0.7358], ["O", "9b", 0.1674, 0.4854, 0.236]], "relaxed_in": "r²SCAN+U (U = 2.4 eV on Ni, 2.5 eV on Fe and 3 eV on W)", "starting_structure": "a calculated one from the Materials Project"}, "values": {"refractive_index_at_long_wavelengths": 1.89, "electronic_permittivity": 3.56, "refractive_index_at_589_nm": 2.02, "refractive_index_at_589_nm_by_polarisation": {"across c": 1.97, "along c": 2.1}, "birefringence_at_long_wavelengths": 0.023, "birefringence_at_589_nm": 0.126, "abbe_number": null, "onset_of_direct_absorption_at_1_per_μm_eV": 2.24, "onset_above_band_gap_eV": 0.2, "onset_of_direct_absorption_at_10_per_μm_eV": 3.34, "direct_absorption_at_589_nm_per_μm": 0.53, "efficiency_of_an_ideal_solar_cell_0.5_μm_thick_by_direct_absorption_percent": 8.5}, "ground_state": {"method": "r²SCAN+U", "program": "dft", "energy_above_hull_meV_per_atom": 29, "magnetic_order": "ferrimagnetic", "kind_of_order_is_decided_in_this_method": false}, "notes_on_the_results": {"notes": ["Every transition is moved up by 0.07 eV, which makes the least direct gap 2.06 eV, as in HSE06. That is also its band gap, to within 0.02 eV.", "The transition across r²SCAN+U's least direct gap, at the zone-boundary point k = (0, 0.5, 1), is forbidden or nearly so: its Kane energy 2|p|²/m is under 0.01 eV. No transition at that point up to 3.0 eV higher has a mean Kane energy of 1 eV.", "Some polarisation reaches 1 per μm at 2.13 eV, but from 2.38 to 3.02 eV none does, and only at 3.06 eV do they all. By axis, it is first reached at 3.03 eV across c and 2.13 eV along c. In between, the strongest absorption falls back to 0.00 per μm, at 2.68 eV.", "Up to 9 eV, the mean ε₂, smoothed by 0.1 eV, has peaks of 0.35 at 2.3 eV, 2.4 at 3.6 eV, 2.4 at 4.4 eV and 1.6 at 5.8 eV.", "Light of 589 nm lies above the direct gap, so the index there is the real part of a complex one, which we haven't tested and which can change fast with the wavelength. The mean index rises by 0.0264 from 656 to 486 nm, for an Abbe number of 38.5, which doesn't count, since the crystal absorbs at or near those wavelengths.", "Sunlight (AM1.5G) offers 13.6 mA/cm² above the band gap of 2.04 eV, of which a film 500 nm thick on a mirror, with no reflection at its front, absorbs 5.4. With only the radiative loss of a perfect absorber with that gap, a film's efficiency would be 8.5%.", "A weaker band lies below the main absorption, and the onset at 1 per μm may be either's.", "HSE06 can hold up moments and open a false gap in a compound of a 4d or 5d metal that is really a metal, as many ruthenates and molybdates are.", "The remaining notes are on the crystal's structure and ground state.", "The magnetic order is undecided, since the lowest states are too close to rank with confidence.", "The ground state's band edges weren't searched for again with spin–orbit coupling, so its gap with that may be too wide."]}, "run_times": {"this_property": ["HSE06 single point with band energies, 2 runs (36 atoms, 16 k-points, bands at 3 k-points, spin-polarised): 2.4 to 2.8 min each on 16 vCPUs (AMD EPYC).", "PBEsol+U single point, 2 runs (36 atoms, 9 k-points, spin-polarised): 15 to 17 s each on 4 vCPUs (AMD EPYC).", "PBEsol+U search for the lowest filling of the orbitals (36 atoms, 9 k-points, spin-polarised, light settings): 2.0 min on 4 vCPUs (AMD EPYC).", "r²SCAN+U single point with independent-particle optics (36 atoms, 98 k-points, 264 bands, k·p interpolation between the k-points, spin-polarised): 2.0 min on 16 vCPUs (AMD EPYC).", "r²SCAN+U single point with independent-particle optics (36 atoms, 98 k-points, 1 k-point for the optics, 79 empty bands, spin-polarised): 1.9 min on 16 vCPUs (AMD EPYC).", "Together these used 2.6 vCPU-hours."]}}